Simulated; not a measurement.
{"formula": "SrCaTeSe", "space_group": "R3m", "property": "point defect", "of": {"defect": "La on Ca's site"}, "method": {"name": "r²SCAN+rVV10 supercell at one k-point, searched from several starting structures in PBEsol, corrected for its size, and set against HSE06's band edges", "program": "VASP 6.6.1, with our DFT code for the band edges and the permittivity, and pydefect 0.10.1 for the correction"}, "notes": ["Charges from +1 to −1 were calculated, in a supercell of 48 atoms whose images lie 11.8 Å apart. There, at one mean-value k-point, away from Γ, VASP relaxed eleven defect structures with PBEsol, and then, with r²SCAN+rVV10, the best at each charge that the defect held. A relaxation stops, often at its first step in the second functional, once it is predicted to gain under 4 meV more in the first or 8 meV in the second, and that gain is counted. One that runs out of steps may have up to 50 meV left. The size correction (after Kumagai and Oba) uses a static permittivity of 10.8 to 10.9 by axis.", "The remaining notes are on the crystal's structure and ground state.", "The gap in r²SCAN+rVV10 is typically 20 to 30% too narrow, by our tests.", "With spin–orbit coupling a gap in r²SCAN+rVV10 is usually too narrow, so it needn't be nearer the real one than the gap without."], "caution": "Some of these results are doubtful; see the notes after them.", "values": {"host_band_gap_eV": 2.41, "stable_charges": [1, 0], "transition_levels": [{"charges": "+1/0", "above_valence_band_eV": 2.37, "below_conduction_band_eV": 0.04, "kind": "shallow donor"}], "formation_energy_with_fermi_level_at_valence_band_top_eV": {"+1": -1.73, "0": 0.64}, "formation_energy_with_fermi_level_in_mid_gap_eV": -0.52, "growth_for_these_energies": {"favours_the_defect": "most", "chemical_potentials_from_elements_at_0_K_eV": {"La": 0.0, "Ca": -0.12}, "in_equilibrium_with": ["the phases into which the crystal would decompose, in its place", "solid CaSe from the Materials Project", "solid LaSe from the Materials Project"]}}, "structure": {"cell": {"a": 4.442, "c": 21.86}, "sites": [["Sr", "3a", 0, 0, 0], ["Ca", "3a", 0, 0, 0.4895], ["Te", "3a", 0, 0, 0.2401], ["Se", "3a", 0, 0, 0.7486]], "relaxed_in": "r²SCAN+rVV10", "starting_structure": "a calculated one from the Alexandria database"}, "ground_state": {"method": "r²SCAN+rVV10", "program": "our DFT code", "energy_above_hull_meV_per_atom": 42, "magnetic_order": "none"}, "notes_on_the_results": {"notes": ["Aligned by the mean electrostatic potential, HSE06's valence-band top lies 0.25 eV below r²SCAN+rVV10's, and its conduction-band bottom 0.17 eV above r²SCAN+rVV10's, whose gap is 1.98 eV with the supercell's settings. These values leave out spin–orbit coupling, which narrows the ground state's gap by 0.24 eV. Unless it is said below, a deep level stays put while those edges move, so its depth changes by that edge's shift.", "The level (+1/0) is shallow: no deeper state of its electron was found by a search that began in PBEsol, and a hydrogen-like model with a calculated band mass of 0.38 free-electron masses binds it by roughly 0.043 eV.", "At a charge of +1, it has 3 Se at 3.02 Å and 3 Te at 3.17 Å, where Ca had 3 Se at 3.04 Å and 3 Te at 3.15 Å.", "These energies put the crystal 42 meV per atom above its competing phases of other formulas, so it is taken as level with them, which narrows the chemical potentials' range or fixes them.", "Where La has a partly filled d or f shell, its levels are less sure, since r²SCAN misplaces such a shell. At a charge of −1 the extra electrons spread widely from each of the search's usual starting structures that settled in PBEsol, whose conduction band lies too low. So four distorted starting structures were relaxed again at a k-point where that band lies 0.27 eV higher. None gave a settled structure with those electrons localised in the gap. A DX centre isn't ruled out.", "With the Fermi level at the valence-band top, the formation energy is 3.49 eV at a charge of −1. By these runs that charge is never stable, and in a larger cell the defect may not keep it.", "With the Fermi level less than 1.73 eV above the valence-band top its energy is below zero, so it would form until it had pushed the Fermi level back.", "Only the nearest neighbours are listed, so longer bonds may be left out. HSE06 often makes so wide a gap too narrow, by a few tenths of an eV or, in the widest, by over 2 eV, so levels may lie further from one edge or both than is given, and one just inside the true gap may be missed. The edges' error also passes into the formation energies of charged states, and of those with a shallow or localised carrier."], "on_the_method": {"known_error": "Twenty donors' levels were 0.15 eV from measured ones on average, but the seven deeper than 0.1 eV were 0.4 off and the worst 1.4; formation energies were 0.5 eV off for Schottky and Frenkel pairs, nearly all in halides, and a like calculation of neutral oxygen vacancies was 0.8 eV off."}}, "run_times": {"this_property": ["Our DFT code, r²SCAN single point, 2 runs (4 atoms): 6 s (108 k-points) and 10 s (338 k-points) on 4 vCPUs (AMD EPYC).", "Our DFT code, r²SCAN single point with band energies, 2 runs (4 atoms, 108 k-points): 8 s (bands at 8 k-points) and 13 s (bands at 69 k-points) on 4 vCPUs (AMD EPYC).", "Our DFT code, HSE06 single point (4 atoms, 108 k-points): 14 s on 16 vCPUs (AMD EPYC).", "Our DFT code, r²SCAN single point with band energies (4 atoms, 196 k-points, bands at 4 k-points): 7 s on 4 vCPUs (AMD EPYC).", "Our DFT code, r²SCAN DFPT Γ-point phonons, permittivity and Born charges with their ground state (4 atoms, 108 k-points, further k-points of its own for the field's response): 47 s on 4 vCPUs (AMD EPYC).", "pydefect, finite-size charge corrections, 12 runs: 2 to 3 s each on 4 vCPUs (AMD EPYC), summing to 25 s.", "Its runs, timed or not, include those on the perfect crystal, and any on an element, but not those behind its hull of competing phases."]}}